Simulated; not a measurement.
{"material": "amorphous Ge₃₇Sb₂₅S₃₈", "family": "selector and phase-change alloys", "design": {"base": "Ge", "second": "Sb", "second_percent": 25, "third": "S", "third_percent": 38, "fourth": null, "fourth_percent": 0}, "nominal_atomic_percent": {"Ge": 37.0, "S": 38.0, "Sb": 25.0}, "method": "One cell of this glass, which learned potentials quenched from the melt and DFT then relaxed. One cell's values scatter about the glass's. The melts were cooled under a load, which was chosen to bring six trial glasses near their measured densities. So fast a quench leaves more disorder than a real glass has, and the composition may really crystallise or unmix. VASP then calculated the cells in r²SCAN+rVV10 at one k-point, without spin. A cell counts as relaxed if no force is over 0.15 eV/Å. A learned potential proposes how the ions follow a strain or a field, and directions in which it slides are pinned. That can leave one cell's modulus a fifth too high. The moduli are Voigt's averages, an upper bound. Neighbours are counted within 0.4 Å of the sum of their covalent radii but not across four-membered rings, and their means are over the atoms. The mean bond length averages each kind of bond's median. The formation energy is from the elements' crystals and molecules, whose runs had their own cutoff and k-meshes, with no correction. The electrons' responses are plain r²SCAN's. The spectrum is of independent electrons on a finer mesh, with the empty bands raised by HSE06's shift. Tauc's line is fitted where α is 100,000 to 400,000 per cm. The index is at 1550 nm, from that spectrum alone. The index leaves out the defects' absorption, below the Tauc gap or under 0.25 eV in r²SCAN. A nearly gapless cell's index can be a fifth from the others'.", "check_against_measurements": {"summary": "Against measurements on chalcogenide films and glasses, this method's mean error, and its root-mean-square error in a change, were: density 3% low and 4% (32 cases, and 1 with no value); Young's modulus 14% low and 20% (32 cases); index 7% high and 11% (18 cases); dielectric constant κ 4% high and 24% (8 cases, and 2 with no value); Tauc gap 22% low and 29% (27 cases). Over amorphous materials of all sorts, they were 1% high and 2% for 50 bond lengths, and 1% high and 13% for 53 coordination numbers. Between like materials the Tauc gap did no better than predicting no change. There were too few cases to judge dielectric constant κ. No formation energy or thermal conductivity was compared.", "properties": {"density": {"bar": "met", "least_change_taken_as_resolved": "10%"}, "Young's modulus": {"bar": "missed, with an error in a change of 20%, against a bar of 13% and 44% for predicting no change", "least_change_taken_as_resolved": "22%"}, "refractive index": {"bar": "missed, with an error in a change of 11%, against a bar of 3.5% and 22% for predicting no change", "least_change_taken_as_resolved": "13%"}, "mean bond length": {"bar": "missed, with an error in a change of 2.7% among films, against a bar of 2% and 22% for predicting no change", "least_change_taken_as_resolved": "4%"}, "mean coordination number": {"bar": "missed, with an error in a change of 13% (15% among films), against a bar of 10% and 69% for predicting no change", "least_change_taken_as_resolved": "17%"}}, "failed": {"Tauc gap, between like materials": "an error in a change of 29%, against a bar of 9% and 24% for predicting no change"}}, "atoms_in_the_cell": {"Ge": 36, "S": 37, "Sb": 24}, "density_g_per_cm3": 4.453, "youngs_modulus_gpa": 37.495, "mean_coordination": 3.031, "mean_bond_length_angstrom": 2.486, "formation_energy_ev_per_atom": -0.095, "static_dielectric_constant": 19.663, "refractive_index": 3.856, "tauc_gap_ev": 0.677, "bulk_modulus_gpa": 25.308, "shear_modulus_gpa": 14.961, "electronic_dielectric_constant": 12.804, "hse06_gap_between_levels_at_gamma_ev": 0.937, "failures": [], "structure_from_the_learned_potential": {"cubic_cell_side_angstrom": 13.582, "positions_angstrom": {"Ge": [[0.74, 9.914, 13.038], [10.259, 6.752, 3.999], [13.454, 4.155, 0.433], [1.649, 1.447, 11.449], [7.288, 0.484, 5.939], [3.599, 12.999, 4.567], [8.714, 11.527, 10.855], [13.335, 2.494, 6.723], [0.037, 9.34, 3.256], [6.564, 5.539, 6.314], [6.132, 4.635, 12.174], [6.376, 10.783, 4.248], [3.97, 11.39, 11.175], [0.207, 1.905, 3.366], [5.518, 1.457, 3.065], [12.531, 11.652, 4.192], [4.156, 5.975, 9.423], [10.557, 12.372, 7.796], [1.137, 13.207, 0.752], [6.101, 8.001, 6.913], [11.265, 11.896, 0.607], [2.199, 3.065, 4.275], [3.744, 8.896, 6.816], [6.036, 8.123, 12.464], [12.457, 7.06, 2.936], [6.364, 2.481, 13.371], [2.109, 5.22, 3.111], [1.802, 12.614, 10.61], [9.075, 1.84, 10.891], [7.215, 2.316, 7.653], [12.745, 12.464, 6.704], [3.939, 6.498, 4.12], [7.141, 12.414, 12.495], [0.709, 5.855, 10.853], [9.327, 11.508, 3.742], [8.972, 4.931, 6.119]], "S": [[4.666, 11.697, 9.006], [10.86, 10.083, 4.639], [2.036, 4.61, 0.967], [9.364, 13.154, 5.969], [1.78, 3.35, 6.44], [2.283, 11.314, 0.423], [11.038, 12.894, 2.764], [5.595, 3.866, 7.538], [12.46, 2.63, 1.744], [7.104, 1.568, 9.779], [5.757, 5.213, 4.258], [2.883, 6.912, 6.028], [7.465, 9.108, 5.492], [12.674, 9.935, 1.1], [9.265, 3.058, 7.33], [4.109, 1.876, 4.809], [12.795, 13.382, 13.26], [4.059, 4.334, 11.246], [1.823, 8.205, 2.272], [0.967, 13.355, 2.99], [10.137, 10.22, 8.18], [9.789, 3.992, 10.768], [4.723, 13.074, 2.46], [7.009, 8.476, 8.96], [0.06, 5.437, 3.982], [12.237, 3.918, 8.004], [2.248, 1.419, 0.1], [4.002, 10.054, 4.693], [5.614, 6.248, 0.129], [7.567, 1.482, 3.948], [9.685, 4.531, 4.034], [5.412, 3.181, 1.704], [8.421, 13.243, 0.615], [5.712, 12.458, 5.911], [1.979, 5.595, 8.992], [12.198, 1.833, 4.933], [13.477, 0.66, 7.993]], "Sb": [[4.17, 8.656, 2.64], [0.868, 9.077, 9.428], [13.213, 11.125, 10.922], [1.028, 10.543, 6.972], [12.838, 6.18, 7.193], [8.911, 9.884, 1.256], [8.231, 7.37, 2.414], [8.543, 7.376, 11.832], [10.192, 9.72, 12.182], [12.263, 7.25, 9.8], [6.241, 10.364, 0.401], [3.868, 8.468, 10.849], [7.722, 10.763, 8.456], [4.914, 0.351, 12.53], [9.375, 5.671, 0.415], [10.179, 7.226, 6.634], [8.96, 1.978, 0.023], [7.805, 5.262, 10.065], [2.615, 12.779, 8.062], [10.649, 13.338, 10.297], [12.161, 6.514, 0.334], [3.956, 1.972, 10.235], [13.267, 3.388, 11.477], [1.984, 7.437, 12.789]]}}, "structure_relaxed_by_dft": {"cubic_cell_side_angstrom": 13.585, "positions_angstrom": {"Ge": [[0.711, 9.872, 13.112], [10.214, 6.743, 3.963], [13.356, 4.132, 0.389], [1.654, 1.417, 11.382], [7.311, 0.436, 5.981], [3.563, 13.037, 4.507], [8.779, 11.563, 10.901], [13.342, 2.527, 6.739], [0.101, 9.147, 3.438], [6.633, 5.535, 6.367], [6.057, 4.654, 12.187], [6.399, 10.808, 4.206], [3.971, 11.37, 11.233], [0.183, 2.083, 3.356], [5.528, 1.485, 3.119], [12.676, 11.656, 4.131], [4.104, 5.919, 9.348], [10.667, 12.363, 7.83], [1.196, 13.201, 0.782], [6.147, 8.041, 6.875], [11.346, 11.842, 0.675], [2.25, 3.213, 4.23], [3.747, 8.891, 6.764], [6.015, 8.147, 12.34], [12.417, 6.994, 2.863], [6.286, 2.489, 13.395], [2.02, 5.493, 3.002], [1.794, 12.592, 10.599], [9.143, 1.909, 10.902], [7.235, 2.289, 7.672], [12.8, 12.585, 6.65], [4.049, 6.407, 4.131], [7.15, 12.453, 12.45], [0.668, 5.795, 10.848], [9.381, 11.498, 3.832], [9.018, 4.869, 6.116]], "S": [[4.688, 11.79, 9.075], [10.977, 10.081, 4.657], [1.932, 4.522, 0.97], [9.432, 13.184, 6.036], [1.789, 3.341, 6.427], [2.293, 11.245, 0.512], [11.036, 12.898, 2.748], [5.606, 3.842, 7.533], [12.35, 2.63, 1.72], [7.137, 1.624, 9.844], [5.887, 5.172, 4.264], [2.971, 6.839, 6.032], [7.526, 9.179, 5.466], [12.717, 9.905, 1.244], [9.302, 3.039, 7.39], [4.11, 1.841, 4.846], [12.85, 13.341, 13.294], [3.985, 4.357, 11.227], [1.814, 7.994, 2.286], [1.044, 13.518, 2.988], [10.18, 10.209, 8.141], [9.806, 4.103, 10.809], [4.755, 13.126, 2.414], [7.006, 8.521, 8.962], [13.564, 5.362, 3.972], [12.241, 3.989, 7.995], [2.289, 1.397, 0.027], [4.003, 10.0, 4.605], [5.552, 6.302, 0.089], [7.587, 1.491, 3.994], [9.671, 4.497, 4.005], [5.367, 3.206, 1.735], [8.498, 13.206, 0.583], [5.711, 12.441, 5.904], [1.895, 5.521, 8.96], [12.198, 1.877, 4.952], [13.458, 0.733, 8.087]], "Sb": [[4.212, 8.568, 2.613], [0.787, 9.038, 9.509], [13.202, 11.149, 10.968], [0.955, 10.514, 7.04], [12.854, 6.25, 7.192], [8.747, 9.928, 1.312], [8.14, 7.363, 2.408], [8.574, 7.428, 11.76], [10.223, 9.819, 12.394], [12.152, 7.204, 9.853], [6.115, 10.421, 0.296], [3.809, 8.441, 10.725], [7.798, 10.798, 8.49], [4.908, 0.343, 12.506], [9.247, 5.669, 0.364], [10.169, 7.196, 6.618], [8.898, 1.988, 0.044], [7.77, 5.285, 10.088], [2.606, 12.763, 8.049], [10.711, 13.386, 10.333], [12.052, 6.492, 0.235], [4.011, 1.976, 10.205], [13.269, 3.288, 11.447], [2.043, 7.381, 12.715]]}}, "run_times": ["melt and quench on a learned NEP in LAMMPS, and an anneal on PET-MAD-S 1.6, 6 runs (97 to 103 atoms): 1,121 to 1,235 s each on 4 vCPUs (AMD EPYC).", "r²SCAN+rVV10 relaxation in VASP, 6 runs (97 to 103 atoms): 588 to 1,384 s each on 16 vCPUs (AMD EPYC, Intel Xeon).", "r²SCAN response to a field in VASP, 4 runs (97 to 103 atoms): 2,243 to 3,527 s each on 16 vCPUs (AMD EPYC).", "r²SCAN+rVV10 force constants in VASP, 4 runs (97 to 103 atoms): 577 to 701 s each on 16 vCPUs (AMD EPYC).", "r²SCAN+rVV10 elastic constants in VASP, 6 runs (97 to 103 atoms): 634 to 1,469 s each on 16 vCPUs (AMD EPYC, Intel Xeon).", "HSE06 levels in VASP, 4 runs (97 to 103 atoms): 143 to 209 s each on 16 vCPUs (AMD EPYC).", "r²SCAN optical spectrum in VASP, 4 runs (97 to 103 atoms): 408 to 623 s each on 16 vCPUs (AMD EPYC)."]}